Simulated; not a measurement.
{"formula": "Cu2Au7", "space_group": "P-62m", "property": "electric field gradients and quadrupole couplings", "method": {"name": "r²SCAN", "program": "dft", "known_error": "In our tests on 74 crystals, 83 quadrupole couplings of various elements lay typically 10% from the measured ones, and within 25% four times in five, though small ones can be far off."}, "notes": ["Spin–orbit coupling is left out, which can move the gradients at and beside Au. In our tests it moved some heavy elements' by next to nothing, and Bi's in Bi₂Se₃ by over half."], "caution": "Some of these results are doubtful; see the notes after them.", "values": {"sites": null}, "structure": {"cell": {"a": 7.75, "c": 2.842}, "sites": [["Cu", "2c", "1/3", "2/3", 0], ["Au", "1b", 0, 0, 0.5], ["Au", "3f", 0.3155, 0, 0], ["Au", "3g", 0.6303, 0, 0.5]], "relaxed_in": "r²SCAN", "starting_structure": "a calculated one from the Alexandria database"}, "ground_state": {"method": "r²SCAN", "program": "dft", "energy_above_hull_meV_per_atom": 45, "magnetic_order": "none"}, "notes_on_the_results": {"notes": ["The gradients are for atoms at rest. Vzz is the tensor's principal value of largest size, in 10²¹ V/m², and η its asymmetry. C_Q is the size of eQVzz/h, for ¹⁹⁷Au, which has spin 3/2 and Q = +547 mb (Stone, IAEA, INDC(NDS)-0833, 2021). A site's number counts its element's sites in the structure's order. None is given as a value, since a gradient at Au didn't settle.", "The gradient at Au1 didn't settle, since its Vzz of about +1.47 changes by 0.60 on a coarser mesh of k-points.", "At Au2, Vzz = +9.19 at right angles to c and η = 0.58, so ¹⁹⁷Au has C_Q = 121 MHz and its NQR line at 64.1 MHz.", "At Au3, Vzz = +10.3 at right angles to c and η = 0.20, so ¹⁹⁷Au has C_Q = 136 MHz and its NQR line at 68.5 MHz.", "By Löwdin's projections, Au2's d orbitals hold 9.77 electrons, and dxy + dx²−y² − (dxz + dyz)/2 − dz² is −0.01, with z along the axis of Vzz; Au3's d orbitals hold 9.77 electrons, and dxy + dx²−y² − (dxz + dyz)/2 − dz² is −0.02, with z along the axis of Vzz. These counts move charge from anions to cations, so they compare only between sites with like neighbours, and to about 0.03 electron. A positive imbalance makes Vzz more positive, but uneven p orbitals, which aren't counted, often outweigh it.", "Vzz at other sites: Cu +2.25.", "At another element's site that isn't called unsure, a coarser mesh of k-points may change the gradient by up to a quarter, or by 0.04 × 10²¹ V/m² where it is small.", "The remaining notes are on the crystal's structure and ground state.", "Another structure of this formula, one from Alexandria in space group P-31m, lies 16 meV per atom below the crystal."]}, "run_times": {"this_property": ["r²SCAN single point with electric field gradients (9 atoms, 3,509 k-points, 800 eV cutoff): 77 s on 16 vCPUs (Intel Xeon).", "r²SCAN single point with electric field gradients (9 atoms, 1,782 k-points, 800 eV cutoff): 2.0 min on 4 vCPUs (Intel Xeon).", "r²SCAN single point (9 atoms, 833 k-points): 43 s on 4 vCPUs (Intel Xeon).", "Together these used 31 vCPU-minutes."]}}